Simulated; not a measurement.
{"formula": "Zn2Sn2Sb3As", "space_group": "C2", "property": "surface energy and band edges", "of": {"face": "(0 0 1)", "terminations": ["Sb, with Zn at 0.81 Å beneath it as cut", "Zn, with Sb at 0.41 Å beneath it as cut"]}, "method": {"name": "r²SCAN+rVV10 on a slab, with HSE06 for the band edges that are marked so", "program": "dft", "known_error": "We haven't tested such a face's values against measurement."}, "notes": ["The surface stress is rough: in our test on one face of a metal, it went from 0.8 to 1.9 N/m with the mesh and the thickness.", "The cut breaks 7.0 Zn–Sb (2.62 to 2.65 Å) and 2.3 Sn–Sb (2.83 Å) bonds per nm², for the two new faces together.", "The slab's two sides differ, so its energy and stress are their means, and any pair of numbers is in the order of the terminations.", "The slab is bare and stoichiometric. A learned potential (PET-OMat) chose its cut and starting positions, from which r²SCAN+rVV10 relaxed it, with its middle held. A reconstruction may have been missed.", "The remaining notes are on the crystal's structure and ground state.", "With spin–orbit coupling a gap in r²SCAN+rVV10 is usually too narrow, so it needn't be nearer the real one than the gap without."], "caution": "Some of these results are doubtful; see the notes after them.", "structure": {"cell": {"a": 13.814, "b": 6.173, "c": 6.169, "beta": 116.41}, "sites": [["Zn", "4c", 0.1188, 0, 0.8542], ["Sn", "4c", 0.1221, 0.5256, 0.3826], ["Sb", "2a", 0, 0.2395, 0], ["Sb", "4c", 0.2496, 0.2633, 0.7794], ["As", "2b", 0, 0.7847, 0.5]], "relaxed_in": "r²SCAN+rVV10", "starting_structure": "a calculated one from the Open Quantum Materials Database", "slab": {"atoms": 32, "thickness_A": 22.1, "surface_cell": {"a": 6.17, "b": 7.57, "gamma": 65.9}}}, "values": {"mean_surface_energy_J_per_m2": 0.71, "ionisation_energy_eV": null, "electron_affinity_eV": null, "mean_tensile_surface_stress_averaged_over_directions_N_per_m": 1.3, "outer_atoms_move_out_from_slab_middle_A": [{"Sb": -0.08}, {"Zn": -0.93}]}, "ground_state": {"method": "r²SCAN+rVV10", "program": "dft", "energy_above_hull_meV_per_atom": 11, "magnetic_order": "none"}, "notes_on_the_results": {"notes": ["Once relaxed, the slab seems to have an electric field inside, which tilts its levels from one face to the other. So its levels are unreliable, and aren't given as values.", "Relaxing moves Zn atoms by up to 1.1 Å, so the values are of a face that has rearranged, and may no longer end as it was cut.", "The slab has no gap, because its faces have states of their own or charge passes between them. Moments or a larger reconstruction could open a gap and lower the energy.", "The values leave out spin–orbit coupling, which takes the crystal's gap from 0.14 to 0.00 eV, and can move both band edges. If it inverts the bands, the real face may have states that cross the gap.", "Another cut of this face gives 0.74 J/m², as the mean of its two sides.", "Another cut of this face gives 0.67 J/m².", "The remaining notes are on the crystal's structure and ground state.", "In r²SCAN+rVV10, a gap as narrow as this crystal's is often half the real one, or less."]}, "run_times": {"this_property": ["The learned potential PET-OMat, first guess at the structure, which DFT may not use (8 atoms): 8 s on 4 vCPUs (AMD EPYC).", "The learned potential PET-OMat, screening and relaxations of candidate slabs, 4 runs (at most 128 atoms): from 42 s (1 face) to 3.1 min (15 faces) on 16 vCPUs, summing to 6.2 min.", "r²SCAN+rVV10 single point, 34 runs: from 15 s (16 atoms, 90 k-points) to 4.7 min (64 atoms, 36 k-points, cell with vacuum) on 16 vCPUs (AMD EPYC), summing to 46 min.", "r²SCAN+rVV10 single point, 4 runs (8 atoms): from 25 s (140 k-points) to 32 s (160 k-points) on 4 vCPUs (AMD EPYC), summing to 1.8 min.", "r²SCAN+rVV10 relaxation in a fixed cell, 13 runs (cell with vacuum): from 36 s (24 atoms, 12 k-points, 6 steps) to 5.5 min (64 atoms, 18 k-points, 8 steps) on 16 vCPUs (AMD EPYC), summing to 24 min.", "HSE06 single point with band energies, 2 runs (8 atoms, 75 k-points): 42 s (bands at 5 k-points) and 48 s (bands at 3 k-points) on 16 vCPUs (AMD EPYC).", "r²SCAN+rVV10 single point with band energies (8 atoms, 75 k-points, bands at 1 k-point): 12 s on 4 vCPUs (AMD EPYC).", "r²SCAN+rVV10 single point with band energies, 2 runs (64 atoms, 15 k-points, bands at 14 k-points, cell with vacuum): 2.5 to 3.0 min each on 16 vCPUs (AMD EPYC).", "HSE06 single point, 5 runs (cell with vacuum): from 1.7 min (24 atoms, 12 k-points) to 10 min (48 atoms, 8 k-points) on 16 vCPUs (AMD EPYC), summing to 23 min.", "Together these used 28 vCPU-hours.", "These runs were for 8 cuts of its faces together."]}}